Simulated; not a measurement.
{"what": "The least recoil energy that knocks SiH₃ off a surface, as in sputtering and in the ion step of plasma atomic layer etching", "surface": "bare Si(100), with buckled dimers (p(2×2)), then modified (added H: 16 in the cell, or 13.5 per nm²)", "kick": "It's given to the group SiH₃, led by its Si, along the outward normal. All its atoms get the same velocity, whereas a real collision usually hits one. Of a recoil of the Si alone, only 90% would be the motion of the group as a whole, so its threshold could be quite different.", "series": "Other records change the material, its ending, the modifier, its coverage, the kicked atoms or the angle.", "method": "Born–Oppenheimer molecular dynamics in plane-wave PAW DFT, with r²SCAN in VASP, a cutoff of 400 eV and no dipole correction. It has a shifted 2×2 mesh, Gaussian smearing of 0.08 eV, whose free energy it follows, and the PAW files H and Si.", "search": "The kicked atoms are given one common velocity, and the rest start still, at 0 K. Velocity Verlet moves them on VASP's forces, with no thermostat and a time step that keeps each move under about 0.1 Å. As bonds stretch, the electrons are solved again from spin-polarised starts, and a lower state is taken. A trial near the threshold then goes back to about where that state became the lower. The energy that it still gains is added to the outward motion of the kicked atoms and their ligands. A trial ends once the leading atom has turned back, or has come clear, with whatever it carries, by 2.5 Å more than the covalent radii's sum and at least 4 Å, or by 0.8 Å less once it's over the whole slab and pulled by under 0.2 eV/Å. One that does neither in 1.6 ps or 700 steps, or that nears the slab's next image, counts as not leaving. One that is clear counts as leaving if it has energy to spare. That is its kinetic energy along the normal, less the binding that remains and the numerical drift of the total energy, of which a hot molecule, or one with atoms that weren't kicked, is charged only its rise's share. The binding comes from the slab and the fragment calculated apart, each neutral and as it stands. Kicks are tried until one that takes it off and one that doesn't lie within 6%. That assumes that a stronger kick never does less, which can fail where the atom runs into others or can take them with it. Where that seemed likely, a weaker kick was tried too.", "limits": "This is one site and one direction, and counts only the first flight. What leaves is taken to be neutral, and the electrons stay in their lowest state that was found. Their total spin is free to change, which a real flight may be too quick for, and would then cost more. There are no vibrations, which would spread the threshold, and no spin–orbit coupling, which would lower it for a heavy open-shell atom. It isn't the ion energy at which sputtering begins, since an ion passes on only part of its energy, and that has to be turned outwards.", "check_against_measurements": "Three thresholds in r²SCAN were checked against electron-beam damage. A threshold's largest part is the energy to free an atom, which was checked by 24 elements' cohesive energies, without zero-point or spin–orbit terms. In r²SCAN those are a mean of 0.36 eV (6%) off, and the differences between elements 0.51 eV (25%), of which 94% have the right sign. The three thresholds meet the marks that were set beforehand, but those differences miss theirs, of 20%, so a comparison between elemental solids is rough. Si's own cohesive energy is 4.67 eV, 0.2% over its sublimation enthalpy at 298 K (CODATA, 1989). Its bonds to other elements weren't checked.", "slab": "H₃₂Si₅₆, over 118 Å². The slab was cut from the bulk crystal, with 7 atomic layers and an H-capped back. The lowest 2 layers and their H are held. Of the surface before its modification: The p(2×2) buckling stands in for the real face's closely related c(4×2). The modified layer is the lowest, in r²SCAN+rVV10 in our DFT code, of those that learned potentials proposed after 18,906 trial structures. A plasma leaves a layer that is less ordered, and often thicker. Its lattice is r²SCAN+rVV10's, from our DFT code. Its free atoms were relaxed in r²SCAN in VASP, to a largest force of 0.03 eV/Å.", "threshold_in_r²SCAN": {"eV": 3.76, "between_eV": [3.657, 3.858], "found": "as the middle of those two kicks, to within 2.7%", "the_Si_leaves_just_above_it_as": "SiH₃", "ratio_to_the_frozen_removal_energy": 1.28}, "the_kicked_atoms": {"about": "In r²SCAN, before the kick. Bonds are judged by distance, up to 1.25 times the covalent radii's sum, but none is counted between a compound's cations, and only one for an H on a non-metal. Bader's charges scatter by about 0.1 e between like atoms, and divide a bond between the host's own atoms unreliably.", "kicked_mass_Da": 31.1, "depth_of_the_Si_under_the_highest_atom_Å": 0.9, "bonds_to_the_rest_Å": {"Si–Si": [2.35]}, "bonds_within_the_group_Å": {"Si–H": [1.48, 1.48, 1.49]}, "Bader_charges_e": {"the_kicked_Si": 1.96, "the_whole_group": 0.07, "mean_of_the_atoms_that_hold_it": {"Si": 0.59}}, "the_slab's_gap_on_these_k_points_eV": 1.91}, "frozen_removal_energy": {"about": "The energy to take the kicked atoms far away with every atom frozen, theirs and the slab's, as single points on the r²SCAN structure. The slab and the free atoms are each neutral, and each the lowest that a few starting spins led to. The other methods start from r²SCAN's electronic states, and only rVV10 has long-range dispersion. Nothing relaxes, so it's more than a desorption energy.", "eV": {"r²SCAN": 2.94, "r²SCAN+rVV10": 3.08, "PBEsol": 3.12, "RPBE": 2.66, "HSE06": 2.98}, "the_methods": "agree that it costs energy", "spread_eV": 0.46, "spread_%_of_r²SCAN's": 15.5, "moments_in_r²SCAN_μB": {"free SiH₃": 1, "the slab that is left": 1.0}}, "trials_in_r²SCAN": [{"kick_eV": 3.657, "outcome": "the Si turned back", "after_fs": 180, "steps_calculated": 91, "highest_rise_of_the_group's_centre_Å": 2.31, "gained_by_changes_of_spin_state_eV": 0.04, "drift_of_the_total_energy_%_of_the_kick": 0.3}, {"kick_eV": 3.858, "outcome": "SiH₃ leaves", "after_fs": 100, "steps_calculated": 57, "highest_rise_of_the_group's_centre_Å": 2.58, "kinetic_energy_along_the_normal_eV": 0.25, "binding_that_remains_eV": 0.11, "spare_eV": 0.12, "gained_by_changes_of_spin_state_eV": 0.02, "drift_of_the_total_energy_%_of_the_kick": 0.4}, {"kick_eV": 4.417, "outcome": "SiH₃ leaves", "after_fs": 73, "steps_calculated": 39, "highest_rise_of_the_group's_centre_Å": 2.55, "kinetic_energy_along_the_normal_eV": 0.98, "binding_that_remains_eV": 0.11, "spare_eV": 0.85, "gained_by_changes_of_spin_state_eV": 0.03, "drift_of_the_total_energy_%_of_the_kick": 0.4}], "the_slowest_flight_that_left": {"about": "In r²SCAN, after the kick of 3.858 eV. The rise, the kinetic energy and the pull are along the normal, for the centre of mass of the kicked atoms with any ligands that hung on them, less any that have broken away. Their moment is that within the PAW spheres, which hold only part of it.", "columns": ["fs", "rise_Å", "kinetic_energy_eV", "the_cell's_potential_energy_eV", "pull_back_eV_per_Å", "moment_μB"], "rows": [[10.62, 0.5, 3.19, 0.65, 2.03, 0.0], [23.44, 1.02, 2.12, 1.56, 1.99, 0.0], [38.84, 1.51, 1.21, 2.31, 1.69, 0.0], [63.04, 2.04, 0.51, 3.03, 0.86, 0.24], [96.04, 2.52, 0.26, 3.39, 0.24, 0.31]], "hardest_pull_eV_per_Å": 2.11, "at_a_rise_of_Å": 0.68, "as_SiH₃_comes_clear": {"angle_from_the_normal_deg": 19, "kinetic_energy_of_its_sideways_motion_eV": 0.03, "kinetic_energy_of_its_rotation_and_vibration_eV": 0.0, "kinetic_energy_of_the_slab_eV": 0.2, "largest_move_of_an_atom_of_the_slab_Å": 1.14}}, "tests_of_the_method": {"The frozen removal energy in r²SCAN on a Γ-centred 3×3 mesh": {"eV": 2.94, "difference_eV": 0.0, "difference_%": 0.0}}, "structure": {"about": "In Å, with atoms counted from 0.", "cell": [[10.872, 0.0, 0.0], [0.0, 10.872, 0.0], [0.0, 0.0, 26.2]], "symbols": ["Si", "Si", "Si", "Si", "Si", "Si", "Si", "Si", "Si", "Si", "Si", "Si", "Si", "Si", "Si", "Si", "H", "H", "H", "H", "H", "H", "H", "H", "H", "H", "H", "H", "H", "H", "H", "H", "Si", "Si", "Si", "Si", "Si", "Si", "Si", "Si", "Si", "Si", "Si", "Si", "Si", "Si", "Si", "Si", "Si", "Si", "Si", "Si", "Si", "Si", "Si", "Si", "Si", "Si", "Si", "Si", "Si", "Si", "Si", "Si", "Si", "Si", "Si", "Si", "Si", "Si", "Si", "Si", "H", "H", "H", "H", "H", "H", "H", "H", "H", "H", "H", "H", "H", "H", "H", "H"], "positions": [[5.436, 5.436, 2.928], [8.154, 8.154, 2.928], [5.436, 0.0, 2.928], [8.154, 2.718, 2.928], [0.0, 5.436, 2.928], [2.718, 8.154, 2.928], [0.0, 0.0, 2.928], [2.718, 2.718, 2.928], [9.513, 6.795, 4.287], [1.359, 9.513, 4.287], [9.513, 1.359, 4.287], [1.359, 4.077, 4.287], [4.077, 6.795, 4.287], [6.795, 9.513, 4.287], [4.077, 1.359, 4.287], [6.795, 4.077, 4.287], [4.622, 4.638, 2.007], [6.25, 6.233, 2.007], [7.356, 7.339, 2.007], [8.951, 8.968, 2.007], [4.644, 10.056, 2.0], [6.227, 0.815, 2.0], [7.338, 1.927, 2.0], [8.969, 3.509, 2.0], [0.791, 6.251, 2.0], [10.08, 4.62, 2.0], [3.533, 8.945, 2.0], [1.903, 7.362, 2.0], [0.814, 0.798, 2.007], [10.057, 10.074, 2.007], [1.92, 1.904, 2.007], [3.515, 3.532, 2.007], [8.135, 5.44, 5.645], [0.0, 8.148, 5.645], [8.159, -0.004, 5.645], [10.88, 2.696, 5.647], [2.721, 5.432, 5.636], [5.443, 8.162, 5.644], [2.71, 10.892, 5.648], [5.442, 2.718, 5.652], [1.359, 6.78, 6.991], [4.1, 9.552, 6.979], [1.359, 1.354, 7.054], [4.077, 4.085, 7.004], [6.787, 6.805, 7.026], [9.512, 9.507, 7.01], [6.811, 1.36, 7.008], [9.484, 4.041, 6.962], [-0.036, 5.378, 8.295], [2.739, 8.186, 8.288], [-0.019, -0.027, 8.404], [2.725, 2.755, 8.393], [5.396, 5.466, 8.384], [8.166, 8.151, 8.391], [5.459, 10.89, 8.376], [8.155, 2.716, 8.385], [4.005, 6.839, 9.725], [6.792, 9.506, 9.742], [4.156, 1.443, 9.723], [6.792, 4.119, 9.7], [9.551, 6.748, 9.692], [1.32, 9.391, 9.706], [9.513, 1.359, 9.766], [1.318, 4.106, 9.734], [2.2, 5.924, 10.944], [5.26, 8.305, 11.058], [-0.285, 3.068, 13.284], [5.366, 2.908, 11.07], [8.255, 5.353, 11.017], [11.337, 7.596, 10.937], [8.273, 10.736, 11.081], [0.252, 2.483, 11.069], [7.583, 11.406, 12.213], [-0.035, 4.509, 13.539], [2.128, 10.174, 10.669], [2.567, 5.579, 12.347], [10.975, 7.971, 12.333], [9.175, 4.356, 11.625], [3.367, 0.615, 10.662], [1.313, 1.444, 11.228], [0.592, 2.273, 14.182], [7.586, 6.066, 12.135], [4.4, 3.861, 11.687], [4.324, 9.296, 11.658], [6.077, 2.213, 12.173], [5.926, 7.596, 12.181], [-1.699, 2.76, 13.61], [9.245, 9.769, 11.67]], "held_atoms": [0, 1, 2, 3, 4, 5, 6, 7, 8, 9, 10, 11, 12, 13, 14, 15, 16, 17, 18, 19, 20, 21, 22, 23, 24, 25, 26, 27, 28, 29, 30, 31], "kicked_atoms": [66, 73, 80, 86], "direction_of_the_kick": [0, 0, 1], "moves_of_over_0.2_Å_by_the_end_of_the_trial_at_3.858_eV": {"Si 62": [0.11, 0.11, 0.3], "Si 63": [-0.11, -0.1, 0.31], "Si 66": [0.21, -0.24, 2.58], "Si 71": [-0.22, 0.22, 0.51], "H 73": [0.35, -0.39, 2.93], "H 79": [-0.32, 0.34, 1.04], "H 80": [0.42, -0.45, 1.81], "H 86": [0.36, -0.43, 2.86]}}, "run_times": ["r²SCAN relaxation in VASP (88 atoms): 310 s on 32 vCPUs (Intel Xeon).", "single point in VASP (r²SCAN), 6 runs (84 to 88 atoms): 100 to 547 s each on 32 vCPUs (AMD EPYC, Intel Xeon).", "single points of a free atom or molecule in VASP, in several spin states (r²SCAN), 3 runs (4 atoms): 53 to 138 s each on 16 vCPUs (AMD EPYC, Intel Xeon).", "a leg of a r²SCAN trajectory in VASP, 3 runs (88 atoms): 2,420 to 4,039 s each on 32 vCPUs (AMD EPYC, Intel Xeon).", "single points in VASP (r²SCAN, r²SCAN+rVV10, PBEsol, RPBE), 2 runs (84 to 88 atoms): 87 to 279 s each on 32 vCPUs (AMD EPYC, Intel Xeon).", "single points of a free atom or molecule in VASP, in several spin states (r²SCAN, r²SCAN+rVV10, PBEsol, RPBE) (4 atoms): 96 s on 16 vCPUs (Intel Xeon).", "r²SCAN single point in VASP, with Bader's charges by critic2 (88 atoms): 116 s on 32 vCPUs (AMD EPYC).", "single points in VASP (r²SCAN, HSE06), 2 runs (84 to 88 atoms): 784 to 1,047 s each on 32 vCPUs (AMD EPYC).", "single points of a free atom or molecule in VASP, in several spin states (r²SCAN, HSE06) (4 atoms): 63 s on 16 vCPUs (AMD EPYC)."]}